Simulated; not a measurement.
{"material": "amorphous SiO₂/largely crystalline HfO₂ with an oxide layer of 75% In and 25% Ti", "family": "dipole layers between amorphous silica and largely crystalline hafnia", "design": {"dopant": "In", "codopant": "Ti", "share": 25}, "added_cations_1e14_per_cm2": {"In": 5.44, "Ti": 1.81}, "method": "Learned potentials made this structure. NEP89 quenched the two films, and PET-MAD relaxed them, and then, with every mass set to 25 u, melted the middle of the stack at 5000 K, held it at 3200 K for 4.5 ps, cooled it to 1400 K in 9 ps and then to 100 K, and relaxed it. r²SCAN at 500 eV (PAW, Γ point, dipole correction) then relaxed it for up to 12 steps, towards 0.12 eV/Å. Atoms tagged 0 stayed where the potentials put them, and those tagged 2 moved as one body. The undoped stacks' and crystalline oxides' values were calculated beforehand in the DFT code, with the same PAW files. A threshold shift is the vacuum step of a blank, which is the same stack with a layer of HfO₂, less this stack's.", "check_against_measurements": "This method missed its check: for six elements, differences between mean shifts were 0.32 V off, where 0.25 was allowed and predicting no change gives 0.44. That supports a large change's direction, and not its size. The other quantities are unchecked. No measured shift was compared for In. Measured with Ti alone, in other stacks: about +0.25 V for 1 nm of its oxide (Maeng et al., Applied Physics Letters 96, 082905, 2010).", "limits": "There is no silicon channel, gate metal or fixed charge, and the layer was put at the interface by hand. The potentials have no explicit long-range electrostatics. PET-MAD's energies favour large dipoles more than r²SCAN's do, so it probably exaggerates differences between layers. The slab's free faces can set its gap. The melt's height is fixed by an assumed volume for each oxide, which the added thickness mostly repeats.", "note": "This is one small glass. Its step scatters from glass to glass by 0.6 to 1.2 V, depending on the layer, so only the mean of many is a prediction. A state's shares are as the DFT code divides it among the atoms, and another division would give other shares.", "zero_of_the_shifts": "The blank only adds HfO₂ to HfO₂, which should shift nothing, yet its vacuum step lies 0.26 ± 0.05 V from that of the stack with no layer, for an unknown cause. So the zero of these shifts is unsure by about that much, and those from the blank were mostly more negative than the measured ones. This layer's mean shift is negative from the blank and positive from the stack with no layer, so the calculation doesn't show which way it moves a threshold.", "threshold_shift_of_all_cells_V": {"mean": -0.043, "standard_error": 0.065, "cells": 127, "mean_from_the_stack_with_no_layer": 0.22}, "r2SCAN": {"vacuum_step_hafnia_less_silica_eV": -0.753, "slab_gap_eV": 2.898, "highest_filled_state_shares": {"O": 0.94, "Si": 0.0, "Hf": 0.06, "Ti": 0.0, "In": 0.01}, "lowest_empty_state_shares": {"O": 0.49, "Si": 0.03, "Hf": 0.04, "Ti": 0.12, "In": 0.32}, "threshold_shift_V": -0.253, "largest_force_left_eV_per_angstrom": 0.205, "dopants": {"In": {"effective_coordination_number": 4.51, "oxygen_bond_angstrom": 2.138, "share_of_its_oxygens_on_Si": 0.29, "share_of_its_oxygens_on_Hf": 0.71}, "Ti": {"effective_coordination_number": 4.19, "oxygen_bond_angstrom": 1.848, "share_of_its_oxygens_on_Si": 0.11, "share_of_its_oxygens_on_Hf": 0.78}}, "Si_O_Si_bridges": 44, "oxygens_on_one_Si": 8, "O_O_bonds": 0}, "structure_from_the_learned_potentials": {"cell_angstrom": [10.5, 10.5, 29.0], "elements": "O Si O Si O O O O O O Si O Si O O O O Si O Si O O O Si O O Si O O O O Si Si Si O O Si O Si O O O O O O O Si Si Si O Si O Si Si O Si O O O O Si O Si Si O O O O O O Si O O Hf O O Hf Hf Hf Hf O Hf O O Hf O Hf Hf Hf Hf O Hf O O O Hf O O Hf Hf O O O O O O O O O O O Hf Hf O O O O O Hf O Hf Hf O Hf Hf O O O Hf O O O O O O O Hf O O O O O O O Ti O O O O O In O In In Ti In In In O O O O O O O", "tags": "011100111010010010100100011001100000111000110001110100000111101111111011211212222112122221111221122112222122121211212221211211122221121111121211111111111111111111111", "positions_angstrom": [[3.092, 1.121, 7.594], [1.133, 9.054, 10.542], [5.357, 5.87, 9.779], [6.741, 8.943, 11.086], [2.183, 6.984, 5.803], [3.866, 6.94, 7.844], [1.642, 2.183, 9.629], [10.336, 8.496, 9.685], [4.222, 6.479, 12.08], [9.058, 6.115, 8.512], [4.793, 0.347, 12.2], [5.565, 9.463, 7.436], [1.804, 0.98, 8.56], [0.031, 6.235, 10.631], [3.583, 2.873, 5.78], [0.832, 9.074, 6.441], [9.533, 1.963, 10.182], [8.568, 6.41, 7.002], [1.79, 10.176, 9.57], [7.041, 9.083, 7.997], [3.903, 4.361, 8.077], [0.527, 9.448, 12.016], [1.005, 6.893, 8.115], [4.42, 4.039, 6.563], [9.868, 6.897, 6.112], [6.566, 7.371, 11.62], [6.556, 2.976, 11.837], [9.535, 0.22, 5.433], [8.294, 2.97, 8.063], [0.674, 3.865, 11.231], [4.978, 9.956, 13.534], [8.001, 0.454, 5.966], [0.483, 0.132, 6.168], [3.167, 1.306, 5.989], [6.786, 10.088, 5.228], [8.024, 4.979, 6.379], [0.574, 6.032, 13.792], [6.134, 4.564, 11.963], [9.987, 4.935, 11.392], [7.524, 7.674, 7.244], [7.779, 2.079, 5.787], [0.487, 0.898, 7.615], [7.186, 8.808, 9.542], [9.822, 5.272, 12.972], [7.997, 10.326, 7.495], [5.934, 3.531, 6.77], [3.774, 6.914, 6.199], [8.371, 3.015, 9.679], [2.712, 6.523, 11.478], [0.463, 1.533, 12.192], [7.532, 3.424, 6.711], [2.295, 7.994, 10.939], [3.947, 5.738, 8.95], [5.308, 9.598, 5.839], [4.627, 8.132, 5.487], [0.841, 7.464, 6.591], [4.285, 0.281, 5.421], [6.936, 2.596, 10.294], [5.395, 9.877, 11.028], [7.843, 9.688, 11.951], [0.529, 2.347, 10.777], [4.343, 5.45, 5.735], [10.303, 6.935, 9.212], [5.628, 6.046, 11.385], [8.725, 4.38, 10.525], [0.136, 7.591, 13.965], [2.566, 1.56, 15.387], [2.792, 5.647, 10.093], [7.946, 2.676, 12.738], [1.712, 0.873, 5.356], [0.384, 9.146, 13.656], [3.257, 0.734, 11.94], [3.725, 3.09, 21.765], [5.237, 8.474, 14.833], [4.99, 4.227, 19.381], [8.926, 8.336, 23.72], [0.072, 6.794, 19.733], [10.222, 3.085, 23.348], [2.311, 8.338, 22.247], [4.974, 3.086, 23.349], [6.446, 10.086, 21.957], [8.534, 10.166, 19.456], [7.218, 1.513, 15.156], [8.975, 6.585, 21.762], [9.621, 3.08, 19.766], [8.925, 1.338, 23.719], [10.222, 6.585, 23.347], [10.224, 10.085, 23.349], [7.559, 1.336, 22.244], [6.704, 0.369, 16.734], [5.092, 7.748, 19.491], [3.403, 3.045, 19.655], [1.073, 0.01, 17.342], [8.974, 10.085, 21.762], [3.676, 8.339, 23.723], [5.449, 5.278, 16.123], [6.664, 9.081, 15.954], [3.676, 4.842, 23.724], [2.31, 4.839, 22.248], [1.368, 10.152, 19.357], [3.77, 5.67, 17.196], [0.866, 4.836, 23.77], [3.676, 1.339, 23.722], [8.926, 4.837, 23.72], [1.197, 6.588, 21.959], [9.739, 10.158, 14.142], [8.976, 3.086, 21.761], [6.119, 8.335, 23.768], [2.293, 1.317, 20.167], [6.448, 3.085, 21.959], [5.804, 2.343, 17.427], [4.974, 10.085, 23.349], [2.776, 10.094, 16.286], [6.648, 5.899, 17.615], [6.118, 1.336, 23.77], [4.634, 3.628, 15.271], [1.197, 3.086, 21.96], [1.197, 10.088, 21.96], [7.56, 4.836, 22.244], [8.617, 0.318, 17.503], [2.309, 1.337, 22.248], [6.905, 6.615, 19.443], [7.422, 4.766, 20.174], [7.559, 8.336, 22.245], [4.774, 9.946, 19.712], [8.929, 6.575, 18.56], [8.245, 3.178, 18.306], [3.725, 10.087, 21.764], [4.973, 6.585, 23.348], [6.446, 6.585, 21.957], [3.726, 6.589, 21.764], [10.348, 4.841, 20.112], [0.11, 3.645, 17.635], [0.868, 8.336, 23.772], [9.758, 2.457, 15.152], [7.791, 1.494, 20.191], [6.426, 2.908, 19.304], [1.361, 6.482, 18.288], [5.568, 6.547, 14.697], [0.868, 1.335, 23.772], [0.847, 5.344, 15.199], [6.118, 4.835, 23.77], [3.303, 9.947, 18.407], [7.665, 8.365, 20.156], [4.174, 2.327, 16.368], [4.629, 0.445, 16.25], [6.46, 10.15, 18.698], [7.57, 4.426, 15.615], [5.532, 1.834, 12.318], [3.633, 8.388, 15.914], [8.975, 0.697, 12.574], [1.814, 6.002, 12.716], [3.372, 6.574, 19.218], [1.8, 4.853, 16.987], [8.132, 2.93, 14.687], [8.73, 4.947, 17.277], [2.049, 1.111, 13.48], [10.231, 1.583, 16.985], [2.532, 4.797, 20.132], [10.2, 8.941, 19.473], [4.953, 1.523, 19.87], [10.281, 1.157, 19.413], [1.757, 9.686, 14.382], [2.967, 2.977, 17.634], [2.14, 8.302, 20.147]]}, "structure_after_r2SCAN": {"cell_angstrom": [10.5, 10.5, 29.0], "elements": "O Si O Si O O O O O O Si O Si O O O O Si O Si O O O Si O O Si O O O O Si Si Si O O Si O Si O O O O O O O Si Si Si O Si O Si Si O Si O O O O Si O Si Si O O O O O O Si O O Hf O O Hf Hf Hf Hf O Hf O O Hf O Hf Hf Hf Hf O Hf O O O Hf O O Hf Hf O O O O O O O O O O O Hf Hf O O O O O Hf O Hf Hf O Hf Hf O O O Hf O O O O O O O Hf O O O O O O O Ti O O O O O In O In In Ti In In In O O O O O O O", "tags": "011100111010010010100100011001100000111000110001110100000111101111111011211212222112122221111221122112222122121211212221211211122221121111121211111111111111111111111", "positions_angstrom": [[3.092, 1.121, 7.594], [1.124, 9.046, 10.495], [5.327, 5.973, 9.798], [6.709, 9.114, 11.04], [2.183, 6.984, 5.803], [3.866, 6.94, 7.844], [1.575, 2.18, 9.611], [10.312, 8.498, 9.652], [4.134, 6.484, 12.107], [9.058, 6.115, 8.512], [4.787, 0.564, 12.021], [5.565, 9.463, 7.436], [1.804, 0.98, 8.56], [0.05, 6.235, 10.626], [3.583, 2.873, 5.78], [0.832, 9.074, 6.441], [9.452, 1.996, 10.096], [8.568, 6.41, 7.002], [1.808, 10.152, 9.531], [7.041, 9.083, 7.997], [3.903, 4.361, 8.077], [0.546, 9.422, 11.964], [1.005, 6.893, 8.115], [4.42, 4.039, 6.563], [9.868, 6.897, 6.112], [6.358, 7.601, 11.66], [6.559, 3.145, 11.769], [9.535, 0.22, 5.433], [8.294, 2.97, 8.063], [0.602, 3.819, 11.245], [4.909, 10.084, 13.294], [8.001, 0.454, 5.966], [0.483, 0.132, 6.168], [3.167, 1.306, 5.989], [6.786, 10.088, 5.228], [8.024, 4.979, 6.379], [0.478, 6.092, 13.752], [6.158, 4.727, 11.941], [9.957, 4.929, 11.34], [7.524, 7.674, 7.244], [7.779, 2.079, 5.787], [0.487, 0.898, 7.615], [7.238, 8.831, 9.548], [9.751, 5.263, 12.943], [7.997, 10.326, 7.495], [5.934, 3.531, 6.77], [3.774, 6.914, 6.199], [8.313, 3.064, 9.659], [2.649, 6.492, 11.459], [0.341, 1.456, 12.099], [7.532, 3.424, 6.711], [2.262, 7.952, 10.88], [3.947, 5.738, 8.95], [5.308, 9.598, 5.839], [4.627, 8.132, 5.487], [0.841, 7.464, 6.591], [4.285, 0.281, 5.421], [6.822, 2.77, 10.199], [5.479, 10.166, 10.831], [7.786, 9.728, 12.045], [0.419, 2.311, 10.727], [4.343, 5.45, 5.735], [10.298, 6.937, 9.204], [5.563, 6.169, 11.41], [8.708, 4.457, 10.434], [0.118, 7.656, 13.9], [2.904, 1.622, 15.037], [2.78, 5.601, 10.088], [8.043, 2.89, 12.472], [1.712, 0.873, 5.356], [0.551, 9.18, 13.6], [3.272, 0.972, 11.715], [4.099, 3.292, 21.284], [5.669, 8.543, 14.326], [5.398, 4.419, 18.856], [9.3, 8.539, 23.239], [0.448, 7.001, 19.312], [10.596, 3.288, 22.867], [2.685, 8.54, 21.766], [5.348, 3.288, 22.868], [6.82, 10.288, 21.476], [8.945, 10.367, 18.999], [7.835, 1.65, 14.65], [9.349, 6.787, 21.281], [10.076, 3.247, 19.266], [9.299, 1.541, 23.238], [10.596, 6.787, 22.866], [10.598, 10.287, 22.868], [7.934, 1.538, 21.763], [7.133, 0.56, 16.253], [5.487, 7.963, 19.034], [3.842, 3.215, 19.197], [1.505, 0.094, 16.92], [9.348, 10.287, 21.281], [4.051, 8.541, 23.242], [5.787, 5.391, 15.767], [7.128, 9.363, 15.272], [4.05, 5.045, 23.243], [2.684, 5.041, 21.767], [1.755, 10.326, 18.931], [4.085, 5.835, 16.759], [1.241, 5.038, 23.289], [4.05, 1.541, 23.241], [9.3, 5.04, 23.24], [1.571, 6.79, 21.478], [10.048, 10.268, 14.22], [9.35, 3.288, 21.28], [6.493, 8.537, 23.287], [2.702, 1.518, 19.69], [6.822, 3.288, 21.478], [6.279, 2.587, 16.876], [5.348, 10.287, 22.868], [3.262, 10.164, 15.905], [7.024, 6.127, 17.154], [6.492, 1.538, 23.29], [4.984, 3.782, 14.804], [1.571, 3.288, 21.48], [1.571, 10.29, 21.479], [7.935, 5.038, 21.763], [9.035, 0.557, 17.048], [2.683, 1.54, 21.767], [7.305, 6.818, 18.968], [7.781, 4.985, 19.703], [7.934, 8.539, 21.764], [5.226, 10.151, 19.256], [9.315, 6.805, 18.113], [8.707, 3.489, 17.817], [4.099, 10.29, 21.283], [5.347, 6.788, 22.867], [6.82, 6.788, 21.476], [4.1, 6.791, 21.283], [10.73, 5.038, 19.634], [0.671, 3.569, 17.365], [1.242, 8.539, 23.291], [10.288, 2.701, 14.688], [8.18, 1.716, 19.689], [6.875, 3.149, 18.766], [1.72, 6.682, 17.85], [6.005, 6.605, 14.314], [1.242, 1.538, 23.291], [0.63, 5.484, 15.246], [6.492, 5.037, 23.289], [3.727, 10.098, 17.998], [8.034, 8.586, 19.692], [4.545, 2.471, 15.892], [5.058, 0.634, 15.891], [6.876, 10.327, 18.174], [7.972, 4.583, 15.25], [5.58, 1.993, 12.31], [4.215, 8.489, 15.591], [8.823, 0.703, 12.896], [1.749, 5.974, 12.726], [3.76, 6.792, 18.784], [2.151, 4.948, 16.762], [8.655, 3.265, 14.262], [9.273, 5.242, 16.769], [2.018, 1.164, 13.273], [10.715, 1.668, 16.477], [2.933, 4.979, 19.631], [10.578, 9.117, 19.018], [5.394, 1.732, 19.354], [10.679, 1.261, 19.036], [2.024, 9.645, 14.144], [3.424, 3.15, 17.18], [2.493, 8.457, 19.684]]}, "run_times": ["melt and quench of 2 cells with the learned potential PET-MAD, 64 runs (165 atoms): 2,012 to 5,506 s each on 4 vCPUs (AMD EPYC, Intel Xeon).", "r²SCAN relaxation, 127 runs (165 atoms): 102 to 1,129 s each on 16 vCPUs (AMD EPYC, Intel Xeon).", "HSE06 single point, 4 runs (165 atoms): 474 to 1,427 s each on 16 vCPUs (AMD EPYC, Intel Xeon)."]}